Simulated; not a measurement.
{"series": "SiCH3*, on the clean faces of conductors", "what_changes": "the face", "about": "These values are gathered from the members' own records, and the series may have further members that aren't given here. A pair of members is compared in the methods that have both. The methods disagree on it if two put it in opposite orders, each by more than any stated margin, and it's otherwise too close to tell if one is within that margin. Signs are counted likewise. A percentage is null where the mean size is within the margin. Agreement between methods doesn't show that they're right.", "quantities": [{"quantity": "the energy of CH4(g) + SiH4(g) → SiCH3* + 2.5 H2(g), in eV", "methods_and_checks": ["Plane-wave PAW DFT. rev-vdW-DF2 made the structures and vibrations, from starts that learned potentials proposed, and r²SCAN+rVV10, optB88-vdW and RPBE are single points on those structures. optB88-vdW is close kin to rev-vdW-DF2, so their agreement shows little, and RPBE has no dispersion, so it binds large fragments too weakly. A star marks what is adsorbed. Each fragment is alone in its cell on a clean face, where a film that grows is crowded and rough. Energies are electronic, with no zero-point energy unless they say so. Against 9 binding energies of H, O and small molecules on Ru, Rh and Ir, derived from measurements, the mean absolute error was 0.33 eV (29% of the mean size) in rev-vdW-DF2, 0.49 (43%) in r²SCAN+rVV10, 0.33 (29%) in optB88-vdW and 0.29 (25%) in RPBE. In rev-vdW-DF2, all of them were too strong. RPBE's error is mostly that of NH₃ and two alkanes, which it binds too weakly or not at all. In rev-vdW-DF2, 7 differences between them of over 0.2 eV (0.61 on average) were 25% off, and 100% had the right sign. So rev-vdW-DF2 missed our pass mark (0.2 eV and 25%, with differences under 50% off and 85% right in sign). Trends between faces are barely tested. No measured case had a halogen, a precursor or a large ligand, or was on Mo or a compound."], "members": [{"member": "C49-TiSi₂(021)", "rev-vdW-DF2": -0.51, "r²SCAN+rVV10": -0.51, "optB88-vdW": -0.35, "RPBE": -0.03}, {"member": "C54-TiSi₂(111)", "rev-vdW-DF2": -0.02, "r²SCAN+rVV10": 0.12, "optB88-vdW": 0.15, "RPBE": 0.55}, {"member": "C54-TiSi₂(131)", "rev-vdW-DF2": -0.79, "r²SCAN+rVV10": -0.84, "optB88-vdW": -0.68, "RPBE": -0.3}, {"member": "Co(0001)", "rev-vdW-DF2": -0.94, "r²SCAN+rVV10": -0.66, "optB88-vdW": -0.83, "RPBE": -0.31}, {"member": "CoSi(100)", "rev-vdW-DF2": -0.34, "r²SCAN+rVV10": -0.42, "optB88-vdW": -0.18, "RPBE": 0.21}, {"member": "CoSi₂(110)", "rev-vdW-DF2": -0.7, "r²SCAN+rVV10": -0.91, "optB88-vdW": -0.49, "RPBE": -0.29}, {"member": "CoSi₂(111)", "rev-vdW-DF2": -0.54, "r²SCAN+rVV10": -0.83, "optB88-vdW": -0.32, "RPBE": -0.23}, {"member": "CsCl-type RuSi(110)", "rev-vdW-DF2": -0.45, "r²SCAN+rVV10": -0.44, "optB88-vdW": -0.3, "RPBE": 0.09}, {"member": "Cu(111)", "rev-vdW-DF2": 0.04, "r²SCAN+rVV10": -0.07, "optB88-vdW": 0.13, "RPBE": 0.55}, {"member": "HfSi(210)", "rev-vdW-DF2": 0.22, "r²SCAN+rVV10": 0.31, "optB88-vdW": 0.35, "RPBE": 0.8}, {"member": "Ir(111)", "rev-vdW-DF2": -2.12, "r²SCAN+rVV10": -2.36, "optB88-vdW": -2.0, "RPBE": -1.53}, {"member": "IrSi(011)", "rev-vdW-DF2": -0.89, "r²SCAN+rVV10": -0.95, "optB88-vdW": -0.75, "RPBE": -0.44}, {"member": "MnP-type RhSi(011)", "rev-vdW-DF2": -0.54, "r²SCAN+rVV10": -0.51, "optB88-vdW": -0.43, "RPBE": -0.09}, {"member": "Mo(110)", "rev-vdW-DF2": -1.35, "r²SCAN+rVV10": -1.45, "optB88-vdW": -1.25, "RPBE": -0.9}, {"member": "Mo₃Si(110)", "rev-vdW-DF2": -0.53, "r²SCAN+rVV10": -0.53, "optB88-vdW": -0.41, "RPBE": -0.08}, {"member": "Mo₅Si₃(110)", "rev-vdW-DF2": -0.46, "r²SCAN+rVV10": -0.45, "optB88-vdW": -0.37, "RPBE": 0.07}, {"member": "NbSi₂(10-12)", "rev-vdW-DF2": -0.65, "r²SCAN+rVV10": -0.62, "optB88-vdW": -0.49, "RPBE": -0.13}, {"member": "Ni(111)", "rev-vdW-DF2": -1.19, "r²SCAN+rVV10": -1.07, "optB88-vdW": -1.1, "RPBE": -0.57}, {"member": "NiSi(010)", "rev-vdW-DF2": -0.74, "r²SCAN+rVV10": -0.78, "optB88-vdW": -0.64, "RPBE": -0.29}, {"member": "NiSi(111)", "rev-vdW-DF2": -0.88, "r²SCAN+rVV10": -1.04, "optB88-vdW": -0.74, "RPBE": -0.39}, {"member": "NiSi₂(111)", "rev-vdW-DF2": 0.11, "r²SCAN+rVV10": 0.14, "optB88-vdW": 0.16, "RPBE": 0.49}, {"member": "Pt(111)", "rev-vdW-DF2": -2.34, "r²SCAN+rVV10": -2.59, "optB88-vdW": -2.24, "RPBE": -1.71}, {"member": "PtSi(011)", "rev-vdW-DF2": -0.21, "r²SCAN+rVV10": -0.16, "optB88-vdW": -0.13, "RPBE": 0.36}, {"member": "Ru(0001)", "rev-vdW-DF2": -1.57, "r²SCAN+rVV10": -1.69, "optB88-vdW": -1.46, "RPBE": -1.0}, {"member": "ScSi(010)", "rev-vdW-DF2": -0.16, "r²SCAN+rVV10": -0.12, "optB88-vdW": -0.12, "RPBE": 0.42}, {"member": "TaSi₂(10-12)", "rev-vdW-DF2": -0.57, "r²SCAN+rVV10": -0.57, "optB88-vdW": -0.42, "RPBE": -0.04}, {"member": "TiSi(210)", "rev-vdW-DF2": 0.13, "r²SCAN+rVV10": 0.29, "optB88-vdW": 0.25, "RPBE": 0.84}, {"member": "Ti₅Si₃(0001)", "note": "It has no spin in r²SCAN+rVV10, which would make the slab a stronger magnet. Its energy includes rev-vdW-DF2's change with spin less the clean slab's, of -0.01 eV. It had the program's warning on its electronic state: unconfirmed state.", "rev-vdW-DF2": -0.66, "r²SCAN+rVV10": -0.59, "optB88-vdW": -0.54, "RPBE": 0.1}, {"member": "W(110)", "rev-vdW-DF2": -1.55, "r²SCAN+rVV10": -1.75, "optB88-vdW": -1.42, "RPBE": -1.12}, {"member": "ZrSi₂(021)", "rev-vdW-DF2": -0.6, "r²SCAN+rVV10": -0.62, "optB88-vdW": -0.45, "RPBE": -0.17}, {"member": "hexagonal MoSi₂(10-11)", "rev-vdW-DF2": -0.75, "r²SCAN+rVV10": -0.76, "optB88-vdW": -0.58, "RPBE": -0.22}, {"member": "tetragonal MoSi₂(110)", "rev-vdW-DF2": -0.56, "r²SCAN+rVV10": -0.57, "optB88-vdW": -0.45, "RPBE": -0.08}, {"member": "tetragonal MoSi₂(112)", "note": "It moves distant atoms of the slab by up to 0.42 Å, so its energy may include a change of the face itself.", "rev-vdW-DF2": -0.17, "r²SCAN+rVV10": -0.19, "optB88-vdW": -0.01, "RPBE": 0.34}, {"member": "tetragonal WSi₂(112)", "rev-vdW-DF2": -0.17, "r²SCAN+rVV10": -0.19, "optB88-vdW": -0.09, "RPBE": 0.32}, {"member": "δ-Ni₂Si(100)", "rev-vdW-DF2": -0.78, "r²SCAN+rVV10": -0.89, "optB88-vdW": -0.62, "RPBE": -0.28}, {"member": "η₂-CuAl(001)", "rev-vdW-DF2": -0.26, "r²SCAN+rVV10": -0.13, "optB88-vdW": -0.26, "RPBE": 0.1}, {"member": "θ-CuAl₂(001)", "rev-vdW-DF2": -0.09, "r²SCAN+rVV10": -0.03, "optB88-vdW": -0.11, "RPBE": 0.18}, {"member": "θ-CuAl₂(101)", "rev-vdW-DF2": 0.16, "r²SCAN+rVV10": 0.18, "optB88-vdW": 0.29, "RPBE": 0.49}], "agreement": {"margin": 0.05, "all methods but RPBE": {"on_each_member's_sign": {"agree": 34, "disagree": 1, "too_close_to_tell": 3}, "on_each_pair's_order": {"agree": 608, "disagree": 25, "too_close_to_tell": 70}}, "all methods": {"on_each_member's_sign": {"agree": 24, "disagree": 11, "too_close_to_tell": 3}, "on_each_pair's_order": {"agree": 593, "disagree": 38, "too_close_to_tell": 72}}, "r²SCAN+rVV10 against rev-vdW-DF2": {"on_each_member's_sign": {"agree": 35, "disagree": 0, "too_close_to_tell": 3}, "on_each_pair's_order": {"agree": 626, "disagree": 15, "too_close_to_tell": 62}, "mean_difference": -0.0218, "mean_absolute_difference_as_percent_of_the_mean_size": 13.6, "mean_absolute_difference_in_changes_between_members_as_percent_of_their_mean_size": 21.2}, "optB88-vdW against rev-vdW-DF2": {"on_each_member's_sign": {"agree": 35, "disagree": 0, "too_close_to_tell": 3}, "on_each_pair's_order": {"agree": 639, "disagree": 2, "too_close_to_tell": 62}, "mean_difference": 0.119, "mean_absolute_difference_as_percent_of_the_mean_size": 18.4, "mean_absolute_difference_in_changes_between_members_as_percent_of_their_mean_size": 8.3}, "RPBE against rev-vdW-DF2": {"on_each_member's_sign": {"agree": 24, "disagree": 10, "too_close_to_tell": 4}, "on_each_pair's_order": {"agree": 620, "disagree": 19, "too_close_to_tell": 64}, "mean_difference": 0.503, "mean_absolute_difference_as_percent_of_the_mean_size": 77.3, "mean_absolute_difference_in_changes_between_members_as_percent_of_their_mean_size": 18.0}}}]}